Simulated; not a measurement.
{"material": "amorphous Ti₀.₆P₀.₄O₂.₂ on GaN", "family": "amorphous insulators on GaN and silicon carbide", "design": {"channel": "GaN", "host": "Ti", "guest": "P", "share": 0.4, "nitrogen": 0}, "what": "band alignment of amorphous Ti₀.₆P₀.₄O₂.₂ on GaN(0001)", "method": "The line-up is the mean of 10 stacks in r²SCAN, and the insulator's edges are the median of 6 vibrating cells in dielectric-dependent PBE0. All were quenched with the learned potential PET-MAD. The channel's edges are HSE06's, with spin–orbit coupling. The code is our DFT code, but for the channel's lattice and spin–orbit shift and the permittivity, which are VASP's. The interfaces are abrupt, with no interlayer. A stack has a gap if r²SCAN gives it over 0.3 eV at its one k-point. The others are averaged in, and the barriers are unsound if they are the majority. The optical permittivity is from r²SCAN in VASP.", "check_against_measurements": {"summary": "Barriers for holes were compared with 18 photoemission values from three groups, mostly of simple oxides on GaN. A change of insulator within one group's values was 0.63 eV off, against 1.03 eV for predicting no change, but among the metal oxides alone it was hardly better than predicting no change. Barriers for electrons failed the same check (1.6 eV off, no better than no change), and oxynitrides, the interface's own dipole and the other properties are unchecked.", "properties": {"barrier for holes": {"bar": "missed, with an error in a change of 0.63 eV, where 0.5 was allowed and predicting no change gives 1.03", "least_change_taken_as_resolved": "0.65 eV"}}, "failed": {"barrier for electrons": "an error in a change of 1.63 eV, against a bar of 0.50 and 1.60 for predicting no change"}}, "known_limit": "Against 12 measured cases on GaN and SiC, ten of this method's conduction edges were within about 0.8 eV, as often high as low. MgO's was about 3 eV too low, and that of an oxide of Al and Ti 1.5 eV too high. So a change in the barrier for electrons between insulators was no better than predicting none.", "caveats": ["By our own rule, a cell is partly crystallised if its cations' strongest Bragg peak is over half a perfect crystal's. Glassy ones have 0.15 to 0.4 of it, and some lie between.", "The hybrid's gaps of these glasses can miss those of real films by about 2 eV either way. Silica's is 9.9 eV against a measured 8.9 (Afanas'ev and Stesmans, 2000), and MgO's barriers on GaN are 2.3 eV for holes and 0.1 for electrons, against a measured 1.2 and 2.8 (Supardan and colleagues, 2019)."], "against_photoemission": "This very pair wasn't compared. In the check's TiO₂ on GaN, the insulator's conduction edge over the channel's valence edge is 0.53 eV above one group's measured value, and the barrier for holes is 0.34 eV above one group's measured value. This design may miss by another amount.", "percent_of_stacks_with_a_gap": 90.0, "channel_gap_ev": 3.154, "values": {"electron_barrier_ev": 1.394, "hole_barrier_ev": 1.369, "insulator_gap_ev": 5.918, "density_g_cm3": 2.464, "optical_permittivity": 3.133}, "standard_errors_of_sampling": {"electron_barrier_ev": 0.199, "hole_barrier_ev": 0.199, "insulator_gap_ev": 0.074, "density_g_cm3": 0.075, "optical_permittivity": 0.076}, "partly_crystallised_but_counted_with_the_rest": {"stacks": "0 of 10", "cells_of_the_glass": "0 of 6"}, "definitions": "The barrier for holes is the channel's valence edge less the insulator's, and that for electrons is the insulator's conduction edge less the channel's. By our own rule, the glass's valence edge passes over one filled level for every 20 anions, which in oxides usually puts it 0.2 to 0.7 eV under the highest, and with nitrogen can put it further. Its conduction edge passes over up to as many empty levels that are spread over fewer than ten atoms.", "run_times": ["r²SCAN and HSE06 on the channel's crystal in our DFT code (4 atoms): 11 s on 16 vCPUs (Intel Xeon).", "melt, quench and vibrations of the glass with PET-MAD, 6 runs (112 atoms): 2,794 to 4,199 s each on 4 vCPUs (AMD EPYC).", "r²SCAN relaxation of the glass in our DFT code, 6 runs (112 atoms): 216 to 617 s each on 16 vCPUs (AMD EPYC, Intel Xeon).", "levels of the glass in our DFT code, once with HSE06 and twice with dielectric-dependent PBE0, 6 runs (112 atoms): 343 to 1,052 s each on 16 vCPUs (AMD EPYC, Intel Xeon).", "melt and quench of the insulator on the channel with PET-MAD, 10 runs (289 atoms): 825 to 2,296 s each on 16 vCPUs (AMD EPYC, Intel Xeon).", "r²SCAN relaxation of the stack in our DFT code, 10 runs (379 atoms): 388 to 949 s each on 16 vCPUs (AMD EPYC, Intel Xeon)."]}